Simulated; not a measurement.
{"formula": "NaRa2NpO6", "space_group": "Fm-3m", "property": "refractive index and optical absorption", "method": {"name": "r²SCAN by independent particles, moved to HSE06's gap, without excitons, local fields, phonons or spin–orbit coupling", "program": "dft", "known_error": "In our tests on 54 crystals with direct gaps over 1.2 eV, it missed the refractive index measured below the gap by 3% on average, while Abbe numbers were about a quarter too high, and absorption near the edge was often only half the measured."}, "notes": ["The onsets share the error of HSE06's gap. In our three tests on gaps that end in an empty f level, HSE06 without spin–orbit coupling lay 0 to 1.1 eV above the measured optical gap.", "Coordinates of k are in the reciprocal axes of the conventional cell.", "The remaining notes are on the crystal's structure and ground state.", "Nearly all the compounds of Ra from which the hull is built are copies of like elements' compounds, so a missing competing phase is likelier than usual.", "Where empty 5f levels set the gap, that in r²SCAN can be far narrower than a hybrid functional's, and we haven't tested it against measurement.", "With spin–orbit coupling a gap in r²SCAN is usually too narrow, so it needn't be nearer the real one than the gap without."], "caution": "Some of these results are doubtful; see the notes after them.", "structure": {"cell": {"a": 8.684}, "sites": [["Na", "4a", 0, 0, 0], ["Ra", "8c", 0.25, 0.25, 0.25], ["Np", "4b", 0.5, 0.5, 0.5], ["O", "24e", 0.2684, 0, 0]], "relaxed_in": "r²SCAN", "starting_structure": "a guess, made by putting other elements into another crystal's structure, with its cell estimated from like compounds, by learned potentials and a fit to DFT's volumes"}, "values": {"refractive_index_at_long_wavelengths": 1.99, "electronic_permittivity": 3.97, "refractive_index_at_589_nm": 2.04, "abbe_number": 25, "onset_of_direct_absorption_at_1_per_μm_eV": 3.75, "onset_above_band_gap_eV": 0.65, "onset_of_direct_absorption_at_10_per_μm_eV": 4.24, "direct_absorption_at_589_nm_per_μm": 0, "efficiency_of_an_ideal_solar_cell_0.5_μm_thick_by_direct_absorption_percent": 0.7}, "ground_state": {"method": "r²SCAN", "program": "dft", "energy_above_hull_meV_per_atom": 0, "magnetic_order": "none"}, "notes_on_the_results": {"notes": ["Every transition is moved up by 1.77 eV, which makes the least direct gap 3.12 eV, as in HSE06. The band gap in HSE06 is 3.10 eV, and without phonons nothing is absorbed between the two.", "The transition across r²SCAN's least direct gap, at a point near k = (0.57, 0.57, 0), is forbidden or nearly so: its Kane energy 2|p|²/m is under 0.01 eV. No transition at that point up to 3.0 eV higher has a mean Kane energy of 1 eV.", "Direct absorption that is under 1 per μm, but can still matter in a thick piece, begins at the least direct gap of 3.12 eV.", "Up to 10 eV, the mean ε₂, smoothed by 0.1 eV, has peaks of 1.5 at 4.4 eV, 4.5 at 4.9 eV, 5.7 at 7.4 eV and 6.1 at 8.9 eV.", "Sunlight (AM1.5G) offers 1.4 mA/cm² above the band gap of 3.10 eV, of which a film 500 nm thick on a mirror, with no reflection at its front, absorbs 0.3. With only the radiative loss of a perfect absorber with that gap, a film's efficiency would be 0.7%. That is as uncertain as the absorption near the edge.", "The shift exceeds the gap that it corrects, so the strength of the absorption near the edge is uncertain. With an empty 5f shell, the real absorption can begin far under HSE06's gap. UO₃'s begins about 1 eV under it (Wei et al., Chem. Sci. 16, 6744, 2025), and uranyl salts absorb from 2.5 eV (Skrodzki et al., Sci. Rep. 8, 11629, 2018), though our HSE06 gives UO₂F₂ a gap of 5.0 eV. If p, d or f levels of Np form a band edge, spin–orbit coupling mixes them, which can brighten a weak or forbidden transition, though not one that parity forbids. r²SCAN misplaces the f levels of Np, so the transitions from or to them are unreliable.", "Spin–orbit coupling, which is left out, narrows the least direct gap by 0.43 eV, and may move the onsets by as much. The Abbe number would be lower, with the edge so near to blue light. A solar cell's efficiency could be far from this one."]}, "run_times": {"this_property": ["HSE06 single point with band energies (10 atoms, 5×5×5 k-mesh, bands at 4 k-points): 5.8 min on 16 vCPUs (Intel Xeon).", "r²SCAN single point with independent-particle optics, 2 runs (10 atoms, 5×5×5 k-mesh): 5 s (1 k-point for the optics, 36 empty bands) and 29 s (56 empty bands, k·p interpolation between the k-points) on 4 vCPUs (AMD EPYC).", "Together these used 95 vCPU-minutes."]}}